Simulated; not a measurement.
{"formula": "GdCo3", "space_group": "R-3m", "property": "relaxed structure and formation energy", "method": {"name": "r²SCAN", "program": "dft", "known_error": "On magnetic metals in our tests, it missed measured formation enthalpies by 0.08 eV per atom and volumes by 2% on average."}, "notes": ["A learned potential took the relaxation's first steps, and DFT finished it. No distortion of lower symmetry was looked for, except any that an order of spins or orbitals brings, so the crystal may be unstable against one.", "The hull is built from a list of measured and predicted phases of these elements, in the same method. Most of those were relaxed by a learned potential and then loosely by DFT, which in a few left the potential's cell as it was.", "In our tests the cohesive energies of 22 transition metals missed by 0.4 eV per atom on average, and a compound carries its elements' errors in proportion.", "The states at the Fermi level are averaged over about 0.1 eV.", "A label such as Gd1 counts that element's sites, in the structure's order.", "r²SCAN puts the magnetic metals Cr, Fe and Co too low in energy beside many of their compounds, so one that has been made can seem unstable, most of all where that element is among its competing phases. In our tests, the formation energies of CoSb, Co₂P, Zr₂Co, HfCo₂, FeGe, FeSi and Cr₃Si lay about 0.1 to 0.2 eV per atom above measured ones, but those of Pt's alloys with Cr or Fe (CrPt₃, FePt, FePt₃ and Fe₃Pt) lay about as far below.", "r²SCAN can give a metal moments that are too large, or that the real one lacks, and can choose the wrong order."], "caution": "Some of these results are doubtful; see the notes after them.", "values": {"formation_energy_eV_per_atom": -0.082, "energy_above_hull_meV_per_atom": 0, "cohesive_energy_eV_per_atom": 4.63, "band_gap_eV": 0.0, "states_at_fermi_level_per_eV_per_atom": 0.78, "unenhanced_sommerfeld_coefficient_mJ_per_K2_per_mol_of_atoms": 1.84, "density_g_per_cm3": 9.33, "volume_Å3_per_atom": 14.87, "magnetic_order": "ferrimagnetic", "kind_of_order_is_decided_in_this_method": true, "net_moment_μB_per_formula_unit": 3.17, "dimensions_of_bonding": 3, "is_polar": false, "nearest_neighbours_Å": {"Co–Co": 2.35, "Gd–Co": 2.93}, "neighbours": {"Gd1": "18 Co (6 at 2.93 and 12 at 3.18 Å) and 2 Gd at 3.42 Å", "Gd2": "12 Co (6 at 2.94, 3 at 2.98 and 3 at 3.10 Å) and 4 Gd (3 at 3.16 and 1 at 3.42 Å)", "Co1": "6 Co at 2.51 Å and 6 Gd at 2.98 Å [icosahedron]", "Co2": "9 Co (3 at 2.35, 3 at 2.50 and 3 at 2.94 Å) and 3 Gd at 2.93 Å", "Co3": "7 Co at 2.35 to 2.65 Å and 5 Gd (2 at 2.94, 1 at 3.10 and 2 at 3.18 Å) [icosahedron]"}, "lowest_mixture_of_other_formulas": [{"formula": "Gd2Co17", "space_group": "R-3m", "share_of_atoms": 0.509, "formation_energy_eV_per_atom": -0.062}, {"formula": "Gd2Co3", "space_group": "Cmce", "share_of_atoms": 0.491, "formation_energy_eV_per_atom": -0.099, "structure_is_by_analogy": true}], "energy_above_that_mixture_meV_per_atom": -2}, "measured": ["Measured: density 9.26 g/cm³.", "Measured: saturation moment per atom 0.55 μB."], "structure": {"cell": {"a": 5.06, "c": 24.141}, "sites": [["Gd", "3a", 0, 0, 0], ["Gd", "6c", 0, 0, 0.1419], ["Co", "3b", 0, 0, 0.5], ["Co", "6c", 0, 0, 0.3271], ["Co", "18h", 0.1745, 0.8255, 0.2534]], "relaxed_in": "r²SCAN", "before_relaxation": {"source": "a calculated one from the Open Quantum Materials Database", "space_group": "R-3m", "cell": {"a": 4.98, "c": 24.389}, "sites": [["Gd", "3a", 0, 0, 0], ["Gd", "6c", 0, 0, 0.14], ["Co", "3b", 0, 0, 0.5], ["Co", "6c", 0, 0, 0.3342], ["Co", "18h", 0.1663, 0.8337, 0.2524]]}}, "notes_on_the_results": {"notes": ["The formation energy is relative to ferromagnetic hcp Gd and ferromagnetic fcc Co (lower in r²SCAN than its usual form).", "Learned potentials relaxed some other structures of this formula and put them higher, and DFT didn't calculate them, so one may still be lower. The nearest is in space group P6_3/mmc, and is estimated to lie about 25 meV per atom higher.", "The relaxed crystal is itself among the listed phases, one built by analogy with a form of TbCo₃."]}, "run_times": {"relaxation_and_ground_state": ["r²SCAN single point, 37 runs (12 atoms, spin-polarised): from 43 s to 5.0 min (both of those: 196 k-points, light settings) on 4 vCPUs, summing to 84 min.", "r²SCAN single point, 37 runs (spin-polarised): from 25 s to 14 min (both of those: 12 atoms, 196 k-points, light settings) on 16 vCPUs, summing to 2.7 h.", "r²SCAN single point, 4 runs (12 atoms, 196 k-points, spin-polarised, light settings): 6.4 to 8.3 min each on 32 vCPUs, summing to 30 min.", "r²SCAN relaxation, 5 runs (12 atoms, 256 k-points, spin-polarised): from 82 s (7 steps) to 4.0 min (9 steps) on 16 vCPUs, summing to 13 min.", "r²SCAN single point, with its SCF unconverged (12 atoms, 196 k-points, spin-polarised, light settings): 10 min on 4 vCPUs (Intel Xeon).", "r²SCAN single point with band energies (12 atoms, 500 k-points, bands at 150 k-points, spin-polarised): 98 s on 16 vCPUs (AMD EPYC).", "Together these used 69 vCPU-hours."]}}